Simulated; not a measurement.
{"formula": "SrCuO2", "space_group": "P4/mmm", "property": "a calculation that gave no result", "of": {"calculation": "magnetocrystalline anisotropy", "settings": {"functional": "r2SCAN", "self-consistent": false}}, "method": {"name": "magnetocrystalline anisotropy, for the crystal as relaxed in r²SCAN", "program": "dft"}, "notes": ["The remaining notes are on the crystal's structure and ground state.", "Without a U, r²SCAN can turn an insulating oxide or halide with moments into a metal.", "r²SCAN can give a metal moments that are too large, or that the real one lacks, and can choose the wrong order."], "structure": {"cell": {"a": 3.907, "c": 3.448}, "sites": [["Sr", "1a", 0, 0, 0], ["Cu", "1d", 0.5, 0.5, 0.5], ["O", "2e", 0, 0.5, 0.5]], "relaxed_in": "r²SCAN", "starting_structure": "a calculated one from the Open Quantum Materials Database"}, "ground_state": {"method": "r²SCAN", "program": "dft", "energy_above_hull_meV_per_atom": 9, "magnetic_order": "antiferromagnetic"}, "notes_on_the_results": {"notes": ["The anisotropy is not settled, since the spins' response to spin–orbit coupling could not be solved.", "The remaining notes are on the crystal's structure and ground state.", "The crystal lies 9 meV per atom above another structure of this formula, one from the Materials Project in space group Cmcm."]}, "run_times": {"this_calculation": ["r²SCAN single point with force-theorem magnetic anisotropy, stopped by an error (16 atoms, 243 k-points, spin-polarised): 21 s on 16 vCPUs (AMD EPYC)."]}}